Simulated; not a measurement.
{"formula": "La2Ir4InGe3", "space_group": "P-4m2", "property": "optical response and colour of a metal", "method": {"name": "r²SCAN", "program": "dft", "known_error": "In our tests on 21 metals, its reflectance near 633 nm missed the measured one by 4 percentage points in the median, but by 19 to 28 in copper, TiN and AuAl₂, and in an earlier test by 38 in VN."}, "notes": ["The spectrum is that of independent particles, without local fields or spin–orbit coupling. The free electrons' damping isn't calculated, but taken as 0.1 eV. The transitions between bands are smeared by 0.1 eV, and their lifetimes, which would smooth peaks and dips, are left out.", "A reflectance is a flat surface's at normal incidence, and the colour is that of its mirror reflection in daylight. They and ε are means over polarisations. The film is free-standing and has that mean ε, and the sunlight is AM1.5G. The sphere is far smaller than the wavelength, and a value for a range is a mean over photon energy. The dip is the lowest clear local minimum from 390 to 750 nm, and its place is only rough.", "r²SCAN misplaces the f levels of La, so the transitions from or to them are unreliable.", "The lowest plasmon is taken as the first energy at which ε₁ rises through zero with an ε₂ under 2, or under 5 if that zero is sharp. The strongest peak of energy loss can lie far higher. Over 8 eV ε₁ often grazes zero, so the plasmon can be many eV wide, and another zero could have counted. Its energy hasn't been tested against measurement."], "values": {"unscreened_plasma_energy_of_free_electrons_eV": 3.82, "least_unscreened_plasma_energy_over_polarisations_eV": 2.97, "polarisation_of_plasmon_and_onset": "across c", "lowest_plasmon_eV": 14.25, "interband_onset_eV": null, "reflectance_percent": {"450 nm": 44, "550 nm": 50, "633 nm": 49, "650 nm": 49}, "permittivity_at_633_nm": {"ε1": 3.7, "ε2": 17}, "dip_in_reflectance": {"wavelength_nm": 460, "reflectance_percent": 44}, "interband_ε2": {"0.5 eV": 31, "0.75 eV": 43, "1 eV": 29, "1.25 eV": 26, "1.5 eV": 21, "2 eV": 17, "3 eV": 15, "5 eV": 9.3}, "colour_CIELAB": {"L*": 76, "a*": -3, "b*": 5, "C*": 6}, "sunlight_absorbed_by_an_opaque_piece_percent": 46, "daylight_through_a_10_nm_film_percent": 26, "width_of_hyperbolic_range_eV": 0.0, "absorption_of_a_small_sphere_in_water_um2_per_um3": {"400 to 700 nm": 15, "700 to 1350 nm": 5.7}, "mean_interband_ε2_from_800_to_2500_nm": 31}, "structure": {"cell": {"a": 4.274, "c": 10.617}, "sites": [["La", "2g", 0, 0.5, 0.2467], ["Ir", "1a", 0, 0, 0], ["Ir", "1b", 0.5, 0.5, 0], ["Ir", "2g", 0, 0.5, 0.6461], ["In", "1c", 0.5, 0.5, 0.5], ["Ge", "1d", 0, 0, 0.5], ["Ge", "2g", 0, 0.5, 0.8763]], "relaxed_in": "r²SCAN", "starting_structure": "a calculated one from the Alexandria database"}, "ground_state": {"method": "r²SCAN", "program": "dft", "energy_above_hull_meV_per_atom": 27, "magnetic_order": "none"}, "notes_on_the_results": {"notes": ["The free electrons' plasma energy is 3.82 eV (4.2 across c and 3.0 along c). The plasmon is given for light polarised across c, where the crystal conducts best. That polarisation's ε₁ first rises through zero at 1.03 eV, but with an ε₂ of 18 that is too damped to count as a plasmon. The lowest zero that is sharp, or has little loss, is the plasmon at 14.25 eV.", "Up to 8 eV, the mean ε₂ of the transitions between bands has a local peak of 44 at 0.8 eV. For light polarised across c, the ε₂ of the transitions between bands is already over 1 at 0.3 eV, the lowest energy that is looked at, so no onset is given. A clear window, in which it stays under 1 just above the plasmon, is looked for only where the plasmon lies under 5 eV.", "The absorption of a small sphere of it in water has no strong, clear peak between 0.5 and 5 eV, but rises to 46 μm² per μm³ by 5 eV. The sphere's plasmon needs ε₁ near −3.5 and a small ε₂.", "From 1.04 eV to 1.96 eV, ε₁ is negative for one polarisation and positive for another, and that is the widest of several such stretches. But to count as hyperbolic it has to be larger in size than ε₂ in both, and no such range is 0.05 eV wide. Within that stretch it comes nearest at 1.48 eV, where ε is 7.7 + 20i across c and −14 + 24i along c."]}, "run_times": {"this_property": ["r²SCAN single point with independent-particle optics (10 atoms, 294 k-points, 147-point k-mesh for the optics, 177 bands, k·p interpolation between the k-points): 1.8 min on 4 vCPUs (AMD EPYC)."]}}